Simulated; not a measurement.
{"formula": "MnTi3S6", "space_group": "P-31c", "property": "electric field gradients and quadrupole couplings", "method": {"name": "r²SCAN", "program": "dft", "known_error": "In our tests on 74 crystals, none a known magnet or with a U, 83 quadrupole couplings lay typically 10% from the measured ones, but small ones can be far off, and in four salts with nearly degenerate d orbitals Fe's Mössbauer splittings were mostly 1.6 to 3 times too large."}, "notes": ["The gradients are for atoms at rest. Vzz is the tensor's principal value of largest size. A coupling is the size of eQVzz/h, for the isotope's tabulated quadrupole moment Q (Stone, IAEA, INDC(NDS)-0833, 2021). A site's number counts its element's sites in the structure's order.", "The gradients are those of the magnetic state, whose order, uneven filling of the orbitals or slight distortion can give a site a gradient or an asymmetry that the structure's symmetry forbids. Where it makes a site's atoms differ, the largest is given. An NQR line leaves out the hyperfine field of that order, which would split it.", "The remaining notes are on the crystal's structure and ground state.", "Without a U, r²SCAN can turn an insulating sulfide or selenide with moments into a metal, as r²SCAN did GaV₄S₈ in our tests, though most such metals had no gap in HSE06 either.", "r²SCAN can give a metal moments that are too large, or that the real one lacks, and can choose the wrong order."], "caution": "Some of these results are doubtful; see the notes after them.", "structure": {"cell": {"a": 5.952, "c": 11.935}, "sites": [["Mn", "2c", "1/3", "2/3", 0.25], ["Ti", "2b", 0, 0, 0], ["Ti", "4f", "1/3", "2/3", 0.5048], ["S", "12i", 0.0026, 0.3335, 0.1203]], "relaxed_in": "r²SCAN", "starting_structure": "a guess, made by putting other elements into another crystal's structure, and relaxing or resizing it with learned potentials"}, "values": {"sites": {"Mn": {"Vzz_1e21_V_per_m2": -2.3, "asymmetry": 0.0, "Vzz_axis": "along c", "isotope": "55Mn", "quadrupole_coupling_size_MHz": 18.4, "highest_NQR_line_MHz": 5.51}, "Ti1": {"Vzz_1e21_V_per_m2": -1.86, "asymmetry": 0.0, "isotope": "49Ti", "quadrupole_coupling_size_MHz": 11.1, "highest_NQR_line_MHz": 2.38}, "Ti2": {"Vzz_1e21_V_per_m2": -2.76, "asymmetry": 0.0, "isotope": "49Ti", "quadrupole_coupling_size_MHz": 16.5, "highest_NQR_line_MHz": 3.53}, "S": {"Vzz_1e21_V_per_m2": 2.35, "asymmetry": 0.31, "isotope": "33S", "quadrupole_coupling_size_MHz": 3.94, "highest_NQR_line_MHz": 2.0}}}, "ground_state": {"method": "r²SCAN", "program": "dft", "energy_above_hull_meV_per_atom": 0, "magnetic_order": "ferrimagnetic"}, "notes_on_the_results": {"notes": ["By Löwdin's projections, Mn's d orbitals hold 5.42 electrons, and dxy + dx²−y² − (dxz + dyz)/2 − dz² is −0.09, with z along the axis of Vzz. These counts move charge from anions to cations, so they compare only between sites with like neighbours, and to about 0.03 electron. A positive imbalance makes Vzz more positive, but uneven p orbitals, which aren't counted, often outweigh it.", "At Ti1, Ti2 and S, a coarser mesh of k-points may change the gradient by up to a quarter, or by 0.04 × 10²¹ V/m² where it is small."]}, "run_times": {"this_property": ["r²SCAN single point with electric field gradients, 2 runs (20 atoms, spin-polarised): 43 s (294 k-points) and 91 s (600 k-points) on 16 vCPUs (Intel Xeon).", "r²SCAN single point (20 atoms, 294 k-points, spin-polarised): 56 s on 16 vCPUs (Intel Xeon).", "Together these used 51 vCPU-minutes."]}}